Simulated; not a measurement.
{"formula": "LaAg5Al2", "space_group": "Immm", "property": "electric field gradients and quadrupole couplings", "method": {"name": "r²SCAN", "program": "dft", "known_error": "In our tests on 74 crystals, 83 quadrupole couplings of various elements lay typically 10% from the measured ones, and within 25% four times in five, though small ones can be far off."}, "notes": ["The gradients are for atoms at rest. Vzz is the tensor's principal value of largest size. A coupling is the size of eQVzz/h, for the isotope's tabulated quadrupole moment Q (Stone, IAEA, INDC(NDS)-0833, 2021). A site's number counts its element's sites in the structure's order."], "caution": "Some of these results are doubtful; see the notes after them.", "structure": {"cell": {"a": 4.179, "b": 7.526, "c": 10.259}, "sites": [["La", "2a", 0, 0, 0], ["Ag", "2d", 0.5, 0, 0.5], ["Ag", "8l", 0, 0.1882, 0.3546], ["Al", "4j", 0.5, 0, 0.248]], "relaxed_in": "r²SCAN", "starting_structure": "a calculated one from the Alexandria database"}, "values": {"sites": {"La": {"Vzz_1e21_V_per_m2": -9.52, "asymmetry": 0.27, "isotope": "139La", "quadrupole_coupling_size_MHz": 47.4, "highest_NQR_line_MHz": 10.1}, "Ag1": {"Vzz_1e21_V_per_m2": 4.8, "asymmetry": 0.75}, "Ag2": {"Vzz_1e21_V_per_m2": -6.12, "asymmetry": 0.21}, "Al": {"Vzz_1e21_V_per_m2": -1.53, "asymmetry": 0.76, "Vzz_axis": "along c (towards a neighbouring Ag)", "isotope": "27Al", "quadrupole_coupling_size_MHz": 5.43, "highest_NQR_line_MHz": 1.49}}}, "ground_state": {"method": "r²SCAN", "program": "dft", "energy_above_hull_meV_per_atom": 91, "magnetic_order": "none"}, "notes_on_the_results": {"notes": ["By Löwdin's projections, Al's p orbital along the axis of Vzz holds 0.98 electrons, and the two across it 0.87 each on average. These counts move charge from anions to cations, so they compare only between sites with like neighbours, and to about 0.03 electron. In our tests an imbalance of under 0.2 electron followed the gradient poorly.", "At La, Ag1 and Ag2, a coarser mesh of k-points may change the gradient by up to a quarter, or by 0.04 × 10²¹ V/m² where it is small."]}, "run_times": {"this_property": ["r²SCAN single point with electric field gradients, 2 runs (8 atoms): 12 s (1,215 k-points) and 19 s (2,400 k-points) on 16 vCPUs (AMD EPYC).", "r²SCAN single point (8 atoms, 540 k-points): 23 s on 4 vCPUs (AMD EPYC).", "Together these used 9.8 vCPU-minutes."]}}